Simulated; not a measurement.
{"fragment": "Ni(iPr-dad)2", "formula": "NiC16H32N4", "abbreviations": {"iPr-dad": "1,4-diisopropyl-1,4-diazabutadiene, C8H16N2"}, "face": "NiSi₂(111)", "about": "Part of a network of reactions for the thermal atomic layer deposition of NiSi2 on itself. The slab was cut from the crystal at rev-vdW-DF2's lattice (a = 5.437 Å), and is 10.9 Å thick, with its lowest 50% of atoms held and Si outermost. In rev-vdW-DF2 it had the lowest surface energy of 18 endings of 9 low-index faces that aren't polar, each in its smallest cell, at chemical potentials midway between those of the film's equilibria with its two neighbouring solids. In rev-vdW-DF2's tests of this slab with Cl, CO and an adatom, a finer k-mesh than the energies' moved an energy of adsorption by up to 0.02 eV (2.5%), a wider cell (where the site was the same) by 0.009 eV (1.1%), and more held layers by 0.01 eV (1.2%), where the percentages are of those energies' mean size.", "method": "Plane-wave PAW DFT. rev-vdW-DF2 made the structures and vibrations, from starts that learned potentials proposed, and r²SCAN+rVV10, optB88-vdW and RPBE are single points on those structures. optB88-vdW is close kin to rev-vdW-DF2, so their agreement shows little, and RPBE has no dispersion, so it binds large fragments too weakly. A star marks what is adsorbed. Each fragment is alone in its cell on a clean face, where a film that grows is crowded and rough. Energies are electronic, with no zero-point energy unless they say so. The slab is Ni48Si96, with its lowest 72 atoms held, in a cell of 1.54 nm² by 32.5 Å, with a dipole correction. Its k-mesh is 2×2 shifted for structures and 2×2 shifted for energies, which are extrapolated from a Gaussian smearing of 0.2 eV. Each energy had a search for lower electronic states. rev-vdW-DF2's also tested for a magnet, and the other methods have spin only where it found one. Free molecules and solids were relaxed in rev-vdW-DF2 too, in cells and meshes of their own, and each method has one cutoff for them and the slab. Atoms count as bonded within 1.22 times the sum of their covalent radii plus 0.1 Å, and hollows of different stacking aren't told apart. Wavenumbers are with the slab held still, so by the reduced mass the stretch of a bond to one of its atoms is too low, by up to about half where that atom is much the lighter.", "search": "The learned potential PET-MAD relaxed 112 starts, which were made by bringing the free molecule down onto the face, so a form that lies behind a barrier isn't among them. It then tried 96 changes to the lowest. Another learned potential relaxed 144 more starts. DFT relaxed 4 of the proposed structures. Its metal stayed off the slab. ", "known_errors": ["Against 9 binding energies of H, O and small molecules on Ru, Rh and Ir, derived from measurements, the mean absolute error was 0.33 eV (29% of the mean size) in rev-vdW-DF2, 0.49 (43%) in r²SCAN+rVV10, 0.33 (29%) in optB88-vdW and 0.29 (25%) in RPBE. In rev-vdW-DF2, all of them were too strong. RPBE's error is mostly that of NH₃ and two alkanes, which it binds too weakly or not at all. In rev-vdW-DF2, 7 differences between them of over 0.2 eV (0.61 on average) were 25% off, and 100% had the right sign. So rev-vdW-DF2 missed our pass mark (0.2 eV and 25%, with differences under 50% off and 85% right in sign). Trends between faces are barely tested. No measured case had a halogen, a precursor or a large ligand, or was on Mo or a compound.", "In all 26 whole reactions that were checked against tabulated enthalpies (of metal halides, carbonyls and RuO₄), all four methods put the way from the gaseous precursor to the film too far uphill, by a mean 1.6 to 1.9 eV a molecule (47% to 57% of the mean size). Their spread doesn't show this error, and how it's shared among the steps is unknown.", "A random 75 early fragments were searched again, about three times as hard and from another seed. In rev-vdW-DF2 that found a state over 0.1 eV lower (3% of a mean formation energy) in 6 of them, by at most 0.8 eV. The larger ones among them had had about 50 to 65 starts on PET-MAD, where later ones have 112."], "adsorption_energy_eV": {"reaction": "Ni(iPr-dad)2(g) → Ni(iPr-dad)2*", "rev-vdW-DF2": -1.28, "r²SCAN+rVV10": -1.39, "optB88-vdW": -1.49, "RPBE": 0.45, "range": "1.94 eV, 168% of their mean size (0.21 eV without RPBE)", "signs": "differ, but only by RPBE's"}, "formation_energy_eV": {"reaction": "Ni(solid) + 16 CH4(g) + 4 NH3(g) → Ni(iPr-dad)2* + 22 H2(g)", "rev-vdW-DF2": 14.47, "r²SCAN+rVV10": 16.49, "optB88-vdW": 13.91, "RPBE": 19.95, "range": "6.04 eV, 37% of their mean size (2.58 eV without RPBE)", "signs": "agree"}, "desorption": {"about": "Whole, by detailed balance with an ideal gas, assuming that every collision sticks with no barrier, on 15 sites a nm². It may react sooner. The adsorbate's atoms vibrate harmonically on a rigid slab, with imaginary modes and those under 50 cm⁻¹ raised to that, which understates the entropy of what is loosely bound.", "°C": [200, 300, 400], "rev-vdW-DF2_zero_point_change_on_adsorbing_eV": 0.01, "free_energy_of_adsorption_at_10_Pa_eV": {"rev-vdW-DF2": [0.21, 0.51, 0.81], "r²SCAN+rVV10": [0.1, 0.4, 0.7], "optB88-vdW": [0.0, 0.3, 0.59]}, "log10_rate_constant_per_s": {"rev-vdW-DF2": [5.9, 8.1, 9.6], "r²SCAN+rVV10": [4.7, 7.1, 8.8], "optB88-vdW": [3.6, 6.2, 8.0], "range": [2.3, 1.9, 1.6]}, "unbound_at_this_structure_or_too_weakly_bound_for_a_rate_in": ["RPBE"]}, "in_rev-vdW-DF2": {"bonded": "C to 1 Si", "bonds_to_the_slab_Å": {"C39–Si(s)": [2.28]}, "own_bonds_Å": {"C2–C6": 1.53, "C6–C8": 1.53, "Ni1–N12": 1.88, "C6–N12": 1.47, "N12–C13": 1.33, "C13–C15": 1.4, "Ni1–N17": 1.88, "C15–N17": 1.33, "N17–C18": 1.47, "C18–C20": 1.53, "C18–C24": 1.53, "C28–C32": 1.52, "C32–C34": 1.53, "Ni1–N38": 1.86, "C32–N38": 1.46, "N38–C39": 1.38, "C39–C41": 1.44, "Ni1–N43": 1.95, "C41–N43": 1.3, "N43–C44": 1.47, "C44–C46": 1.53, "C44–C50": 1.52}, "bader_charge_e": 0.05, "bader_charges_e": {"Ni1": 0.89, "C2": 0.01, "C6": 0.34, "C8": 0.01, "N12": -1.05, "C13": 0.48, "C15": 0.48, "N17": -1.05, "C18": 0.35, "C20": 0.02, "C24": 0.03, "C28": 0.02, "C32": 0.34, "C34": 0.02, "N38": -1.0, "C39": 0.18, "C41": 0.55, "N43": -1.1, "C44": 0.35, "C46": 0.03, "C50": 0.02}, "work_function_eV": {"clean": 4.74, "with_it": 3.49}, "largest_move_of_a_slab_atom_Å": 0.08, "wavenumbers_cm-1": "32 33 39 40 48 50 60 63 64 75 84 98 101 107 125 132 138 146 161 185 191 213 216 226 235 238 242 248 249 259 266 278 294 311 344 360 377 396 402 419 439 449 455 470 506 519 523 544 569 587 618 677 689 752 822 824 837 838 849 860 877 899 901 903 907 915 921 922 928 935 948 989 1015 1046 1060 1086 1097 1102 1106 1108 1115 1131 1134 1149 1153 1153 1161 1182 1223 1260 1268 1274 1291 1299 1301 1312 1326 1334 1337 1339 1341 1344 1356 1358 1361 1364 1370 1387 1420 1421 1423 1424 1424 1429 1432 1432 1436 1440 1440 1445 1446 1449 1454 1457 1470 1490 1528 2755 2856 2919 2926 2929 2934 2937 2942 2944 2945 2949 2956 2970 2989 2994 2995 3000 3002 3007 3008 3008 3013 3013 3014 3015 3020 3023 3024 3029 3040 3070 3088", "poses_and_their_eV_above_it_on_the_structures_mesh": [["C to 1 Si", 0.0], ["C to 1 Si", 0.03], ["no bond to the slab", 0.07]], "structure_Å": "Ni1 0.00 0.00 4.15; C2 -3.07 2.68 3.57; H3 -3.49 3.15 2.67; H4 -3.25 3.36 4.42; H5 -3.62 1.74 3.76; C6 -1.58 2.42 3.36; H7 -1.46 1.85 2.42; C8 -0.80 3.73 3.22; H9 -0.89 4.34 4.13; H10 -1.19 4.32 2.38; H11 0.27 3.54 3.04; N12 -0.98 1.58 4.41; C13 -1.15 1.92 5.69; H14 -1.72 2.80 5.99; C15 -0.52 1.06 6.60; H16 -0.56 1.20 7.68; N17 0.11 0.03 6.02; C18 0.73 -1.02 6.85; H19 1.43 -1.54 6.18; C20 1.50 -0.48 8.06; H21 2.20 0.32 7.77; H22 2.08 -1.29 8.51; H23 0.82 -0.08 8.83; C24 -0.34 -2.03 7.29; H25 0.13 -2.87 7.82; H26 -1.06 -1.55 7.97; H27 -0.89 -2.41 6.42; C28 -2.93 -1.26 3.71; H29 -2.69 -1.06 4.77; H30 -3.02 -0.30 3.18; H31 -3.89 -1.78 3.65; C32 -1.84 -2.11 3.06; H33 -2.11 -2.24 1.99; C34 -1.78 -3.52 3.67; H35 -1.03 -4.15 3.18; H36 -1.55 -3.47 4.75; H37 -2.75 -4.01 3.55; N38 -0.55 -1.43 3.09; C39 0.44 -1.99 2.31; H40 0.41 -3.07 2.09; C41 1.73 -1.38 2.55; H42 2.64 -1.75 2.06; N43 1.74 -0.35 3.35; C44 3.00 0.38 3.56; H45 3.71 0.04 2.77; C46 3.60 0.05 4.92; H47 4.57 0.54 5.03; H48 3.74 -1.04 5.05; H49 2.93 0.41 5.72; C50 2.77 1.87 3.39; H51 2.07 2.24 4.16; H52 3.72 2.42 3.49; H53 2.35 2.10 2.40; Si(s) 0.38 -1.58 0.07"}, "run_times": ["a search for a fragment's poses with the learned potential PET-MAD (197 atoms): 2,253 s on 16 vCPUs (AMD EPYC).", "relaxations with a learned potential, and not DFT (197 atoms): 66 s on one shared H100.", "rev-vdW-DF2 relaxation of a slab, 5 runs (144 to 197 atoms): 56 to 3,258 s each on 16 vCPUs (AMD EPYC, Intel Xeon).", "rev-vdW-DF2 single point on a slab, with a search for lower electronic states, 3 runs (144 to 197 atoms): 79 to 1,100 s each on 16 vCPUs (AMD EPYC, Intel Xeon).", "r²SCAN+rVV10 single point on a slab, with a search for lower electronic states, 2 runs (144 to 197 atoms): 226 to 1,171 s each on 16 vCPUs (AMD EPYC, Intel Xeon).", "optB88-vdW single point on a slab, with a search for lower electronic states, 2 runs (144 to 197 atoms): 64 to 72 s each on 16 vCPUs (AMD EPYC).", "RPBE single point on a slab, with a search for lower electronic states, 2 runs (144 to 197 atoms): 70 to 81 s each on 16 vCPUs (AMD EPYC, Intel Xeon).", "rev-vdW-DF2 force constants of an adsorbate by finite differences in the DFT code, 9 runs (197 atoms): 1,362 to 5,725 s each on 16 vCPUs (AMD EPYC, Intel Xeon)."]}